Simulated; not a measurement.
{"formula": "Rb3NaFe2Cl8", "space_group": "C2/m", "property": "Bader charges", "method": {"name": "r²SCAN+U+rVV10 (U = 2.5 eV on Fe), with Bader's analysis of the density", "program": "our DFT code", "known_error": "In our tests on over 100 crystals, our DFT code's and VASP's mean charges of an element differed by 0.01 e in the median, and by about 0.3 e at most, in perchlorates, where our DFT code's match a calculation with all the electrons."}, "notes": ["A Bader charge is not an oxidation state: in a salt it's usually smaller, and in an alloy it also counts how the atoms share the space.", "Our own script averages the atoms' charges, and gives any maximum of the density on a bond between two like atoms of a non-metal or metalloid to those atoms.", "The remaining notes are on the crystal's structure and ground state.", "In our tests on five chlorides and bromides, the gap in r²SCAN with a U was up to 1.5 eV too narrow.", "r²SCAN+U+rVV10 can choose the wrong magnetic order, or give one to a crystal that really has none.", "With a U, an order of the d orbitals can distort a crystal far more than it really does."], "values": {"mean_charges_e": {"Rb": 0.88, "Na": 0.88, "Fe": 1.31, "Cl": -0.77}, "mean_basin_volumes_Å3": {"Rb": 29.2, "Na": 8.6, "Fe": 13.4, "Cl": 34.7}}, "structure": {"cell": {"a": 12.476, "b": 7.174, "c": 9.085, "beta": 91.18}, "sites": [["Rb", "2a", 0, 0, 0], ["Rb", "4i", 0.3402, 0, 0.6175], ["Na", "2c", 0, 0, 0.5], ["Fe", "4i", 0.3303, 0, 0.1954], ["Cl", "4i", 0.1714, 0, 0.3282], ["Cl", "4i", 0.2907, 0, 0.9528], ["Cl", "8j", 0.0748, 0.2542, 0.698]], "relaxed_in": "r²SCAN+U+rVV10 (U = 2.5 eV on Fe)", "starting_structure": "a calculated one from the Alexandria database"}, "ground_state": {"method": "r²SCAN+U+rVV10", "program": "our DFT code", "energy_above_hull_meV_per_atom": 54, "magnetic_order": "antiferromagnetic"}, "notes_on_the_results": {"notes": ["The remaining notes are on the crystal's structure and ground state.", "The crystal's relaxation began in space group P-3m1 with 14 atoms in the primitive cell, and didn't keep that symmetry."]}, "run_times": {"this_property": ["Our DFT code, r²SCAN+U+rVV10 single point with Bader charges (28 atoms, 48 k-points, spin-polarised): 72 s on 16 vCPUs (Intel Xeon)."]}}